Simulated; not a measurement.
{"formula": "CaNiRhP2", "space_group": "I-4m2", "property": "orbital make-up of the electronic states", "method": {"name": "r²SCAN, with Löwdin's projections of the states", "program": "our DFT code", "known_error": "In our tests on 61 crystals, our DFT code and VASP agreed within 0.05 eV on a centre and 1 point on a share nine times in ten, but another choice of orbitals often changes a share by 10 to 60% of itself, and typically moves a centre by 0.1 eV, or by 0.3 for an early metal's d and 0.7 for a metal's p."}, "notes": ["Our DFT code projects the states on free atoms' orbitals, made orthogonal by Löwdin's method, and our own script averages over energy, so counts and shares are approximate.", "A shell's centre is the mean energy of the middle 80% of its filled states, over all its element's atoms, and its marks are the means around their 10% and 90% points. Its count includes its share of the bonds, so a formally empty shell has one too.", "Energies are from the Fermi level, and states are counted down to −12 eV, or −17 for P 3p. A shell may have gaps between its marks, so its centre is a mean and needn't be a level. Weight in a distant band can pull a mark far out, and the centre too.", "Densities of states are of both spins, and are converged to about 5%, except beside narrow peaks and in dips. Those at the Fermi level are averaged over about 0.1 eV, so beside a steep edge they take in its tail.", "The rest of the states lies in shells that aren't named, such as most elements' outer s, or in no orbital, as between the atoms. Most metals' empty p shells aren't projected on, so their neighbours' counts and shares take in part of that weight.", "The empty d shell of Ca is projected on for the shares, and not for the counts.", "The d shell of Ca is wide enough to take in part of the neighbours' states, so its weight at the Fermi level can be too high."], "caution": "The crystal's structure or ground state is in some doubt; see the notes after the results.", "values": {"filled_shells": {"Ni 3d": {"electrons_per_atom": 8.9, "centre_eV": -2.38, "lower_mark_eV": -4.2, "upper_mark_eV": -1.0}, "Rh 4d": {"electrons_per_atom": 8.5, "centre_eV": -3.45, "lower_mark_eV": -6.0, "upper_mark_eV": -1.1}, "P 3p": {"electrons_per_atom": 3.8, "centre_eV": -5.0, "lower_mark_eV": -7.7, "upper_mark_eV": -1.4}}, "states_at_the_fermi_level_per_eV_per_atom": 0.53, "mean_states_per_eV_per_atom_in_ranges_from_the_fermi_level": {"−1.5 to 0 eV": 0.55, "−0.3 to 0 eV": 0.59, "0 to 0.3 eV": 0.56, "0 to 1.5 eV": 0.34}, "shares_at_the_fermi_level_percent": {"Ni 3d": 33, "Rh 4d": 28, "P 3p": 22, "Ca 3d": 11, "the rest": 7}, "states_at_the_fermi_level_per_eV_per_atom_of_its_element": {"Ca 3d": 0.28, "Ni 3d": 0.87, "Rh 4d": 0.74, "P 3p": 0.29}}, "structure": {"cell": {"a": 3.942, "c": 9.593}, "sites": [["Ca", "2a", 0, 0, 0], ["Ni", "2c", 0, 0.5, 0.25], ["Rh", "2d", 0, 0.5, 0.75], ["P", "4e", 0, 0, 0.3827]], "relaxed_in": "r²SCAN", "starting_structure": "a calculated one from the Open Quantum Materials Database"}, "ground_state": {"method": "r²SCAN", "program": "our DFT code", "energy_above_hull_meV_per_atom": 58, "magnetic_order": "antiferromagnetic", "kind_of_order_is_decided_in_this_method": false}, "notes_on_the_results": {"notes": ["Within 1.5 eV of the Fermi level the density of states, per eV and atom and averaged over about 0.1 eV, is highest (0.87) at the lower end of that range. Within 1.5 eV of the Fermi level it is lowest (0.18) at +1.40 eV.", "The remaining notes are on the crystal's structure and ground state.", "The magnetic order is undecided, since the lowest states are too close to rank with confidence. DFT often gives a metal weak moments that the real one lacks, so this one's may not be real."]}, "run_times": {"this_property": ["Our DFT code, r²SCAN single point with density of states, 4 runs (10 atoms, 2,023-point k-mesh for the density of states, spin-polarised): from 34 s (324 k-points) to 70 s (1,176 k-points) on 16 vCPUs (AMD EPYC), summing to 3.4 min.", "Of these, the runs added for the analysis of the shells (methods run: r²SCAN) used 28 vCPU-minutes.", "Of these, the runs added for the analysis of the Fermi level (methods run: r²SCAN) used 26 vCPU-minutes.", "A calculation may also rest on runs that weren't added for it."]}}